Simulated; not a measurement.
{"formula": "Ba2Ag2SbP", "space_group": "P-6m2", "property": "phonon spectrum", "method": {"name": "harmonic phonons by finite displacements in r²SCAN+rVV10", "program": "The DFT code for the forces and phonopy 4.13 for the interpolation, with our own scripts for the force constants and sums", "known_error": "In our tests of r²SCAN on insulators without moments, the highest optical frequency at Γ, without any longitudinal shift, was typically 1.3% from the measured one (91 crystals) and the entropy at 298 K 1.2% (62), with nine in ten within about 6 and 4%, but one soft polar mode was 30% too low."}, "notes": ["The force constants are from frozen waves at 4 distinct wavevectors, on a superlattice that is at least 9 Å across.", "The band gap in r²SCAN+rVV10 is too small for Born charges, so the LO–TO splitting is left out near Γ, and the top of each band of modes may be too low. So may the highest frequency, and any gap between the bands may be too wide or not be real.", "On a superlattice under 10 Å across the displacements may be off by 5% or more, since it has few of the long waves on which they rest.", "The sums over the modes are given whether or not the crystal survives to each temperature, and leave out anharmonicity and thermal expansion.", "An instability between the calculated wavevectors could be missed, as could a weak one to a uniform strain.", "The Debye temperature is that of a Debye spectrum with the same mean frequency, and can lie far from the usual one, which rests on the sound waves.", "The dispersion's lines are in the reciprocal axes of the conventional cell, and run from Γ up to the wave that doubles the primitive cell. A point with * is interpolated, which is least sure for the lowest branches, and can make a real mode imaginary. On a superlattice under 10 Å across, a low mode with * can be off by half or more, as one was in our test of HfVGe. Without the LO–TO splitting, its longitudinal modes may be too low at ζ = 0, and any interpolated point is less sure.", "The values leave out spin–orbit coupling.", "The remaining notes are on the crystal's structure and ground state.", "The ground state's two gaps alone don't show whether spin–orbit coupling has inverted the bands.", "With spin–orbit coupling a gap in r²SCAN+rVV10 is usually too narrow, unless the bands are inverted, so it needn't be nearer the real one than the gap without."], "caution": "Some of these results are doubtful; see the notes after them.", "structure": {"cell": {"a": 4.683, "c": 9.009}, "sites": [["Ba", "2g", 0, 0, 0.2375], ["Ag", "1c", "1/3", "2/3", 0], ["Ag", "1f", "2/3", "1/3", 0.5], ["Sb", "1d", "1/3", "2/3", 0.5], ["P", "1e", "2/3", "1/3", 0]], "relaxed_in": "r²SCAN+rVV10", "starting_structure": "a calculated one from the Open Quantum Materials Database"}, "values": {"has_imaginary_modes": false, "highest_frequency_cm-1": 228, "optical_frequencies_at_gamma_cm-1": [61, 64, 64, 69, 69, 78, 91, 91, 105, 122, 148, 168, 168, 178, 178], "frequencies_at_zone_boundary_cm-1": {"A": [35, 35, 41, 41, 51, 58, 68, 83, 83, 87, 87, 108, 133, 170, 170, 177, 177, 180], "M": [45, 55, 61, 66, 66, 76, 76, 85, 86, 95, 108, 109, 125, 131, 168, 185, 206, 228], "L": [54, 57, 59, 64, 67, 73, 75, 80, 87, 97, 105, 111, 124, 131, 168, 185, 206, 227]}, "dispersion_cm-1": {"(ζ, 0, 0)": {"ζ = 0": [0, 0, 0, 61, 64, 64, 69, 69, 78, 91, 91, 105, 122, 148, 169, 169, 178, 178], "ζ = 1/8*": [22, 23, 42, 61, 64, 65, 68, 70, 86, 90, 92, 103, 120, 146, 174, 175, 179, 180], "ζ = 1/4*": [39, 43, 56, 64, 66, 67, 73, 82, 88, 95, 95, 100, 116, 140, 174, 181, 189, 200], "ζ = 3/8*": [47, 50, 61, 62, 68, 70, 75, 86, 91, 94, 105, 105, 118, 134, 170, 184, 201, 220], "ζ = 1/2": [45, 55, 61, 66, 66, 76, 76, 85, 86, 95, 108, 109, 125, 131, 168, 185, 206, 228]}, "(ζ, ζ, 0)": {"ζ = 0": [0, 0, 0, 61, 64, 64, 69, 69, 78, 91, 91, 105, 122, 148, 169, 169, 178, 178], "ζ = 1/6*": [45, 47, 57, 63, 65, 69, 77, 85, 94, 95, 95, 100, 114, 138, 172, 183, 194, 206], "ζ = 1/4*": [47, 58, 61, 64, 68, 70, 83, 89, 89, 97, 105, 105, 124, 131, 162, 188, 211, 222], "ζ = 1/3*": [45, 61, 62, 63, 69, 78, 79, 91, 92, 97, 105, 106, 129, 133, 155, 191, 221, 223], "ζ = 1/2": [45, 55, 61, 66, 66, 76, 76, 85, 86, 95, 108, 109, 125, 131, 168, 185, 206, 228]}, "(0, 0, ζ)": {"ζ = 0": [0, 0, 0, 61, 64, 64, 69, 69, 78, 91, 91, 105, 122, 148, 169, 169, 178, 178], "ζ = 1/8*": [10, 10, 17, 60, 60, 61, 73, 73, 77, 91, 91, 107, 120, 155, 169, 169, 178, 178], "ζ = 1/4*": [20, 20, 32, 54, 54, 62, 73, 77, 77, 90, 90, 109, 123, 167, 169, 169, 177, 177], "ζ = 3/8*": [29, 29, 44, 47, 47, 61, 69, 81, 81, 88, 88, 109, 130, 170, 170, 177, 177, 177], "ζ = 1/2": [35, 35, 41, 41, 51, 58, 68, 83, 83, 87, 87, 108, 133, 170, 170, 177, 177, 180]}}, "density_of_states": {"bin_width_cm-1": 20, "percent_of_modes": [0, 2, 14, 22, 19, 12, 6, 2, 7, 8, 5, 3]}, "mean_frequency_cm-1": 107, "mean_frequency_by_element_cm-1": {"Ba": 84, "Ag": 90, "Sb": 114, "P": 179}, "debye_temperature_of_the_mean_frequency_K": 205, "widest_gap_cm-1": 0, "zero_point_energy_meV_per_atom": 19.9, "vibrational_free_energy_meV_per_atom": {"50 K": 19, "100 K": 11, "200 K": -18, "298 K": -59, "600 K": -228, "1000 K": -513}, "vibrational_entropy_J_per_K_mol_atoms": {"50 K": 8.0, "100 K": 19.7, "200 K": 35.1, "298 K": 44.6, "600 K": 61.8, "1000 K": 74.5}, "isochoric_heat_capacity_J_per_K_mol_atoms": {"50 K": 13.1, "100 K": 20.2, "200 K": 23.5, "298 K": 24.3, "600 K": 24.8, "1000 K": 24.9}, "isochoric_specific_heat_at_298_K_J_per_g_K": 0.227, "mean_on_site_force_constant_N_per_m": {"Ba": 61, "Ag": 63, "Sb": 115, "P": 62}, "rms_displacement_along_one_axis_at_298_K_Å": {"Ba": 0.103, "Ag": 0.117, "Sb": 0.103, "P": 0.104}, "rms_displacement_along_one_axis_at_0_K_Å": {"Ba": 0.04, "Ag": 0.045, "Sb": 0.04, "P": 0.058}, "rms_displacement_by_axis_at_298_K_Å": {"Ba": {"c": 0.098, "perpendicular to c": 0.105}, "Ag": {"c": 0.126, "perpendicular to c": 0.111}, "Sb": {"c": 0.129, "perpendicular to c": 0.088}, "P": {"c": 0.124, "perpendicular to c": 0.092}}}, "ground_state": {"method": "r²SCAN+rVV10", "program": "dft", "energy_above_hull_meV_per_atom": 33, "magnetic_order": "none"}, "notes_on_the_results": {"notes": ["With so small a gap the electrons are smeared by 0.15 eV, as a metal's are, which can put some of them across it.", "The zone's boundary is listed only where a wave doubles the cell. The softest mode there has 36% of its kinetic energy on Ba, 32% on Sb and 31% on Ag, and moves the atoms mostly perpendicular to c.", "The spectrum has no gap wider than 6 cm⁻¹.", "The remaining notes are on the crystal's structure and ground state.", "In r²SCAN+rVV10, a gap as narrow as this crystal's is often half the real one, or less."]}, "run_times": {"this_property": ["r²SCAN+rVV10 single point (6 atoms, 648 k-points): 29 s on 4 vCPUs (AMD EPYC).", "r²SCAN+rVV10 single point, 26 runs: from 22 s (6 atoms, 648 k-points) to 57 s (12 atoms, 324 k-points) on 16 vCPUs (AMD EPYC), summing to 17 min.", "phonopy, phonon spectrum and thermal properties from given force constants (6 atoms): 1 s on 4 vCPUs (Intel Xeon).", "phonopy, phonon density of states from given force constants (6 atoms): 1 s on 4 vCPUs (Intel Xeon).", "phonopy, phonon dispersion from given force constants (6 atoms): 1 s on 4 vCPUs (Intel Xeon).", "Together these used 4.5 vCPU-hours."]}}